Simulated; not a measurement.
{"formula": "SrLa3Sb3", "space_group": "P2_13", "property": "a calculation that gave no result", "of": {"calculation": "magnetocrystalline anisotropy", "settings": {"functional": "r2SCAN", "self-consistent": false}}, "method": {"name": "magnetocrystalline anisotropy, for the crystal as relaxed in r²SCAN+rVV10", "program": "dft"}, "caution": "The crystal's structure or ground state is in some doubt; see the notes after the results.", "structure": {"cell": {"a": 9.756}, "sites": [["Sr", "4a", 0.3197, 0.3197, 0.3197], ["La", "4a", 0.0709, 0.0709, 0.0709], ["La", "4a", 0.5708, 0.5708, 0.5708], ["La", "4a", 0.8219, 0.8219, 0.8219], ["Sb", "12b", 0.0035, 0.7493, 0.127]], "relaxed_in": "r²SCAN+rVV10", "starting_structure": "a calculated one from the Alexandria database"}, "ground_state": {"method": "r²SCAN+rVV10", "program": "dft", "energy_above_hull_meV_per_atom": 32, "magnetic_order": "ferromagnetic"}, "notes_on_the_results": {"notes": ["No orbital moments are given, since the spins' response to spin–orbit coupling could not be solved. By its cubic symmetry the crystal has no anisotropy of second order.", "The remaining notes are on the crystal's structure and ground state.", "DFT often gives a metal weak moments that the real one lacks, so this one's may not be real."]}, "run_times": {"this_calculation": ["r²SCAN single point with force-theorem magnetic anisotropy, stopped by an error (28 atoms, 54 k-points, spin-polarised): 14 min on 16 vCPUs (Intel Xeon)."]}}